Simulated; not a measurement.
{"formula": "VO2F", "space_group": "P1", "property": "relaxed structure and formation energy", "method": {"name": "r²SCAN", "program": "dft", "known_error": "On oxides and halides in our tests, it missed measured formation enthalpies by 0.07 eV per atom and volumes by 1% on average. Its competing phases and elements may have used any of our builds. Put on one zero, their energies agreed within 0.13 meV per atom in nine of ten, but about one magnetic run in fifty ended in another state."}, "notes": ["The hull is built from a list of measured and predicted phases of these elements, in the same method. Most of those were relaxed by a learned potential and then loosely by DFT, which in a few left the potential's cell as it was.", "In our tests the cohesive energies of 22 transition metals missed by 0.4 eV per atom on average, and a compound carries its elements' errors in proportion.", "A label such as V1 counts that element's sites, in the structure's order.", "The formation energy is relative to bcc V, O₂ molecules and F₂ molecules.", "The gap in r²SCAN is typically 20 to 30% too narrow, by our tests."], "structure": {"cell": {"a": 5.109, "b": 5.138, "c": 12.784, "alpha": 89.08, "beta": 90.17, "gamma": 60.06}, "sites": [["V", "1a", 0, 0, 0], ["V", "1a", 0.0139, 0.9757, 0.4928], ["V", "1a", 0.2408, 0.3665, 0.3301], ["V", "1a", 0.3263, 0.3626, 0.8288], ["V", "1a", 0.59, 0.7392, 0.1668], ["V", "1a", 0.6797, 0.6511, 0.6609], ["O", "1a", 0.0489, 0.2626, 0.4126], ["O", "1a", 0.1884, 0.0879, 0.9203], ["O", "1a", 0.2013, 0.6835, 0.4144], ["O", "1a", 0.2669, 0.9242, 0.5811], ["O", "1a", 0.2635, 0.7658, 0.0876], ["O", "1a", 0.3691, 0.5838, 0.7471], ["O", "1a", 0.3927, 0.0049, 0.2524], ["O", "1a", 0.6103, 0.2472, 0.9108], ["O", "1a", 0.6917, 0.908, 0.0812], ["O", "1a", 0.8501, 0.7728, 0.5813], ["O", "1a", 0.9393, 0.44, 0.7474], ["O", "1a", 0.9685, 0.5691, 0.2439], ["F", "1a", 0.0308, 0.6708, 0.915], ["F", "1a", 0.5148, 0.011, 0.747], ["F", "1a", 0.5393, 0.4267, 0.2514], ["F", "1a", 0.6214, 0.1109, 0.4163], ["F", "1a", 0.6938, 0.353, 0.5798], ["F", "1a", 0.8473, 0.3331, 0.0808]], "relaxed_in": "r²SCAN", "before_relaxation": {"source": "a calculated one from the Materials Project", "space_group": "P1", "cell": {"a": 5.103, "b": 5.148, "c": 13.033, "alpha": 88.79, "beta": 89.97, "gamma": 60.53}, "sites": [["V", "1a", 0, 0, 0], ["V", "1a", 0.0117, 0.9684, 0.4947], ["V", "1a", 0.2403, 0.3644, 0.3312], ["V", "1a", 0.3229, 0.3606, 0.8306], ["V", "1a", 0.5912, 0.7402, 0.1676], ["V", "1a", 0.6749, 0.6439, 0.6635], ["O", "1a", 0.0339, 0.2631, 0.4123], ["O", "1a", 0.1954, 0.082, 0.9161], ["O", "1a", 0.2172, 0.6697, 0.4167], ["O", "1a", 0.2701, 0.9301, 0.5815], ["O", "1a", 0.2759, 0.7526, 0.0842], ["O", "1a", 0.3587, 0.5955, 0.7475], ["O", "1a", 0.3709, 0.0103, 0.2508], ["O", "1a", 0.6077, 0.262, 0.9138], ["O", "1a", 0.6908, 0.925, 0.0827], ["O", "1a", 0.8599, 0.758, 0.5818], ["O", "1a", 0.9432, 0.4222, 0.7482], ["O", "1a", 0.9603, 0.5886, 0.2465], ["F", "1a", 0.0184, 0.6731, 0.9147], ["F", "1a", 0.5388, 0.008, 0.7486], ["F", "1a", 0.5468, 0.418, 0.2488], ["F", "1a", 0.6205, 0.0896, 0.4147], ["F", "1a", 0.6833, 0.3446, 0.5818], ["F", "1a", 0.8803, 0.3342, 0.0799]]}}, "values": {"formation_energy_eV_per_atom": -2.613, "energy_above_hull_meV_per_atom": 30, "cohesive_energy_eV_per_atom": 5.42, "band_gap_eV": 1.86, "gap_is_direct": false, "least_direct_gap_eV": 1.9, "density_g_per_cm3": 3.49, "volume_Å3_per_atom": 12.11, "magnetic_order": "none", "dimensions_of_bonding": 3, "is_polar": true, "nearest_neighbours_Å": {"V–O": 1.61, "V–F": 1.83}, "neighbours": {"V1, V4 and V6": "4 O (2 at 1.61 to 1.69 and 2 at 2.07 to 2.19 Å) and 2 F at 1.83 to 1.96 Å [VO₄F₂ octahedron, uneven bonds, angles 77 to 105°]", "V2 and V3": "4 O at 1.63 to 1.98 Å and 2 F at 1.98 to 2.14 Å [VO₄F₂ octahedron, uneven bonds, angles 76 to 103°]", "V5": "4 O (2 at 1.63 to 1.66 and 2 at 1.89 to 1.94 Å, the nearest two 104° apart) and 2 F at 2.04 and 2.15 Å [VO₄F₂ octahedron, uneven bonds, angles 77 to 104°]", "O1": "2 V at 1.69 and 1.86 Å (152° apart)", "O2, O4, O6, O8, O9 and O11": "2 V (1 at 1.61 to 1.64 and 1 at 2.07 to 2.19 Å) (145 to 166° apart)", "O3, O5, O7 and O12": "2 V (1 at 1.66 to 1.69 and 1 at 1.89 to 1.94 Å) (139 to 161° apart)", "O10": "2 V at 1.65 and 1.98 Å (172° apart)", "F1, F3 and F4": "2 V at 1.92 to 2.04 Å (137 to 161° apart)", "F2": "2 V at 1.90 and 1.96 Å (176° apart)", "F5": "2 V at 1.84 and 2.14 Å (139° apart)", "F6": "2 V at 1.83 and 2.15 Å (170° apart)"}, "shortest_distances_of_other_pairs_Å": {"V–V": 3.36}, "lowest_mixture_of_other_formulas": [{"formula": "V2O3F4", "space_group": "C2/c", "share_of_atoms": 0.562, "formation_energy_eV_per_atom": -2.771, "structure_is_from": "our own calculations"}, {"formula": "V2O5", "space_group": "P4/n", "share_of_atoms": 0.438, "formation_energy_eV_per_atom": -2.478, "structure_is_from": "our own calculations"}], "energy_above_that_mixture_meV_per_atom": 30}, "notes_on_the_results": {"notes": ["DFT reaches this structure both by itself and after a learned potential has taken the relaxation's first steps. No distortion of lower symmetry was looked for, except any that an order of spins or orbitals brings, so the crystal may be unstable against one.", "Through its 4 O and 2 F, each V shares corners with 6 V (V–O/F–V 137 to 176°).", "Another structure of this formula, one from the Materials Project in space group Cc, lies 26 meV per atom below the crystal. That structure has a formation energy of −2.639 eV per atom and 12.1 Å³ per atom, and is listed with 8 atoms in its primitive cell. On its own mesh of k-points, that structure's gap is 1.8 eV in r²SCAN.", "The V₂O₅ in the mixture lies 12 meV per atom below a measured form, which is in space group Pmmn (COD 2020756).", "No moments survive from a start with parallel spins.", "The band gap is indirect, from the zone-boundary point k = (0, 0.5, 0) to the zone-boundary point k = (0.5, 0, 0). The least direct gap lies at the zone-boundary point k = (0, 0, 0.5). Here k is in the reciprocal axes of the conventional cell."]}, "run_times": {"relaxation_and_ground_state": ["The learned potential PET-OMat, first guess at the structure, which DFT may not use (24 atoms): 17 s on 4 vCPUs (Intel Xeon).", "r²SCAN single point, 3 runs (24 atoms): from 32 s (40 k-points, spin-polarised) to 34 s (160 k-points) on 16 vCPUs (Intel Xeon), summing to 99 s.", "r²SCAN relaxation, 2 runs (24 atoms): 19 s (24 k-points, 9 steps) and 39 s (40 k-points, 10 steps) on 16 vCPUs (Intel Xeon).", "r²SCAN single point with band energies, 2 runs (24 atoms, 40 k-points): 34 s (bands at 130 k-points) and 54 s (bands at 91 k-points) on 16 vCPUs (Intel Xeon).", "Together these used 66 vCPU-minutes."]}}